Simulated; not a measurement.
{"material": "amorphous Ta₀.₈Ga₀.₂O₂.₃ on 4H-SiC", "family": "amorphous insulators on GaN and silicon carbide", "design": {"channel": "4H-SiC", "host": "Ta", "guest": "Ga", "share": 0.2, "nitrogen": 0}, "what": "one periodic stack of amorphous Ta₀.₈Ga₀.₂O₂.₃ and 4H-SiC(0001), with two interfaces", "formula": "Ga6Ta24C120H24O81Si120", "method": "Quenched from the melt with the learned potential PET-MAD, and partly relaxed in r²SCAN with the channel's inner planes held. The barriers use this stack's line-up, HSE06 edges for the channel, and dielectric-dependent PBE0 edges for the vibrating glass. The channel is two mirrored halves, whose backs are capped with hydrogen and face each other across a gap.", "check_against_measurements": {"summary": "Barriers for holes were compared with 18 photoemission values from three groups, mostly of simple oxides on GaN. A change of insulator within one group's values was 0.63 eV off, against 1.03 eV for predicting no change, but among the metal oxides alone it was hardly better than predicting no change. Barriers for electrons failed the same check (1.6 eV off, no better than no change), and oxynitrides, the interface's own dipole and the other properties are unchecked.", "properties": {"barrier for holes": {"bar": "missed, with an error in a change of 0.63 eV, where 0.5 was allowed and predicting no change gives 1.03", "least_change_taken_as_resolved": "0.65 eV"}}, "failed": {"barrier for electrons": "an error in a change of 1.63 eV, against a bar of 0.50 and 1.60 for predicting no change"}}, "known_limit": "Against 12 measured cases on GaN and SiC, ten of this method's conduction edges were within about 0.8 eV, as often high as low. MgO's was about 3 eV too low, and that of an oxide of Al and Ti 1.5 eV too high. So a change in the barrier for electrons between insulators was no better than predicting none.", "caveats": ["By our own rule, a cell is partly crystallised if its cations' strongest Bragg peak is over half a perfect crystal's. Glassy ones have 0.15 to 0.4 of it, and some lie between.", "The hybrid's gaps of these glasses can miss those of real films by about 2 eV either way. Silica's is 9.9 eV against a measured 8.9 (Afanas'ev and Stesmans, 2000), and MgO's barriers on GaN are 2.3 eV for holes and 0.1 for electrons, against a measured 1.2 and 2.8 (Supardan and colleagues, 2019)."], "quench_ps": 13.8, "partly_crystallised": false, "strongest_bragg_peak_of_the_cations": 0.271, "barriers_ev": {"electrons": 0.488, "holes": 2.154}, "r2scan_gap_at_one_k_point_ev": 2.289, "largest_force_left_ev_angstrom": 0.314, "structure_from_learned_potential": {"lattice_angstrom": [[9.228, 5.328, 0.0], [-9.228, 5.328, 0.0], [0.0, 0.0, 45.122]], "sites_fractional": [["Si", 0.9989, 0.504, 0.6087], ["Si", 0.1654, 0.842, 0.609], ["Si", 0.9975, 0.0032, 0.6067], ["Si", 0.1618, 0.3375, 0.6062], ["Si", 0.3367, 0.6741, 0.6067], ["Si", 0.3318, 0.175, 0.6085], ["Si", 0.4937, 0.5019, 0.6085], ["Si", 0.6681, 0.8406, 0.6067], ["Si", 0.5005, 0.0051, 0.6071], ["Si", 0.6676, 0.3447, 0.608], ["Si", 0.8366, 0.6746, 0.6062], ["Si", 0.8322, 0.1699, 0.6055], ["C", 0.1662, 0.6723, 0.5951], ["C", 0.3332, 0.007, 0.5946], ["C", 0.1645, 0.1708, 0.5934], ["C", 0.3306, 0.5036, 0.593], ["C", 0.5019, 0.8393, 0.5922], ["C", 0.499, 0.3385, 0.5938], ["C", 0.6644, 0.6693, 0.5947], ["C", 0.8332, 0.0035, 0.5921], ["C", 0.666, 0.1746, 0.594], ["C", 0.8356, 0.5063, 0.5933], ["C", 0.0009, 0.8396, 0.5926], ["C", 0.998, 0.3391, 0.5929], ["Si", 0.1662, 0.6676, 0.5524], ["Si", 0.3331, 0.0013, 0.5523], ["Si", 0.1664, 0.1671, 0.5516], ["Si", 0.333, 0.5005, 0.5515], ["Si", 0.5004, 0.8343, 0.5512], ["Si", 0.4997, 0.334, 0.552], ["Si", 0.6658, 0.6667, 0.552], ["Si", 0.8333, 0.0002, 0.551], ["Si", 0.6662, 0.1682, 0.5518], ["Si", 0.834, 0.5009, 0.5516], ["Si", 0.0005, 0.8344, 0.5514], ["Si", 0.9999, 0.3348, 0.5513], ["C", 0.1667, 0.5, 0.5377], ["C", 0.3333, 0.8333, 0.5377], ["C", 0.1667, 1.0, 0.5377], ["C", 0.3333, 0.3333, 0.5377], ["C", 0.5, 0.6667, 0.5377], ["C", 0.5, 0.1667, 0.5377], ["C", 0.6667, 0.5, 0.5377], ["C", 0.8333, 0.8333, 0.5377], ["C", 0.6667, 1.0, 0.5377], ["C", 0.8333, 0.3333, 0.5377], ["C", 0.0, 0.6667, 0.5377], ["C", 0.0, 0.1667, 0.5377], ["Si", 0.1667, 0.5, 0.4957], ["Si", 0.3333, 0.8333, 0.4957], ["Si", 0.1667, 1.0, 0.4957], ["Si", 0.3333, 0.3333, 0.4957], ["Si", 0.5, 0.6667, 0.4957], ["Si", 0.5, 0.1667, 0.4957], ["Si", 0.6667, 0.5, 0.4957], ["Si", 0.8333, 0.8333, 0.4957], ["Si", 0.6667, 1.0, 0.4957], ["Si", 0.8333, 0.3333, 0.4957], ["Si", 0.0, 0.6667, 0.4957], ["Si", 0.0, 0.1667, 0.4957], ["C", 0.1667, 0.6667, 0.4818], ["C", 0.3333, 0.0, 0.4818], ["C", 0.1667, 0.1667, 0.4818], ["C", 0.3333, 0.5, 0.4818], ["C", 0.5, 0.8333, 0.4818], ["C", 0.5, 0.3333, 0.4818], ["C", 0.6667, 0.6667, 0.4818], ["C", 0.8333, 0.0, 0.4818], ["C", 0.6667, 0.1667, 0.4818], ["C", 0.8333, 0.5, 0.4818], ["C", 0.0, 0.8333, 0.4818], ["C", 0.0, 0.3333, 0.4818], ["Si", 0.1667, 0.6667, 0.4399], ["Si", 0.3333, 0.0, 0.4399], ["Si", 0.1667, 0.1667, 0.4399], ["Si", 0.3333, 0.5, 0.4399], ["Si", 0.5, 0.8333, 0.4399], ["Si", 0.5, 0.3333, 0.4399], ["Si", 0.6667, 0.6667, 0.4399], ["Si", 0.8333, 0.0, 0.4399], ["Si", 0.6667, 0.1667, 0.4399], ["Si", 0.8333, 0.5, 0.4399], ["Si", 0.0, 0.8333, 0.4399], ["Si", 0.0, 0.3333, 0.4399], ["C", 1.0, 0.5, 0.4261], ["C", 0.1667, 0.8333, 0.4261], ["C", 0.0, 0.0, 0.4261], ["C", 0.1667, 0.3333, 0.4261], ["C", 0.3333, 0.6667, 0.4261], ["C", 0.3333, 0.1667, 0.4261], ["C", 0.5, 0.5, 0.4261], ["C", 0.6667, 0.8333, 0.4261], ["C", 0.5, 1.0, 0.4261], ["C", 0.6667, 0.3333, 0.4261], ["C", 0.8333, 0.6667, 0.4261], ["C", 0.8333, 0.1667, 0.4261], ["Si", 1.0, 0.5, 0.3841], ["Si", 0.1667, 0.8333, 0.3841], ["Si", 0.0, 0.0, 0.3841], ["Si", 0.1667, 0.3333, 0.3841], ["Si", 0.3333, 0.6667, 0.3841], ["Si", 0.3333, 0.1667, 0.3841], ["Si", 0.5, 0.5, 0.3841], ["Si", 0.6667, 0.8333, 0.3841], ["Si", 0.5, 1.0, 0.3841], ["Si", 0.6667, 0.3333, 0.3841], ["Si", 0.8333, 0.6667, 0.3841], ["Si", 0.8333, 0.1667, 0.3841], ["C", 0.1667, 0.6667, 0.3702], ["C", 0.3333, 0.0, 0.3702], ["C", 0.1667, 0.1667, 0.3702], ["C", 0.3333, 0.5, 0.3702], ["C", 0.5, 0.8333, 0.3702], ["C", 0.5, 0.3333, 0.3702], ["C", 0.6667, 0.6667, 0.3702], ["C", 0.8333, 0.0, 0.3702], ["C", 0.6667, 0.1667, 0.3702], ["C", 0.8333, 0.5, 0.3702], ["C", 0.0, 0.8333, 0.3702], ["C", 0.0, 0.3333, 0.3702], ["H", 0.1667, 0.6667, 0.3464], ["H", 0.3333, 0.0, 0.3464], ["H", 0.1667, 0.1667, 0.3464], ["H", 0.3333, 0.5, 0.3464], ["H", 0.5, 0.8333, 0.3464], ["H", 0.5, 0.3333, 0.3464], ["H", 0.6667, 0.6667, 0.3464], ["H", 0.8333, 0.0, 0.3464], ["H", 0.6667, 0.1667, 0.3464], ["H", 0.8333, 0.5, 0.3464], ["H", 0.0, 0.8333, 0.3464], ["H", 0.0, 0.3333, 0.3464], ["Si", 0.0013, 0.4999, 0.9996], ["Si", 0.1639, 0.8308, 0.9987], ["Si", 0.9933, 0.9944, 0.9989], ["Si", 0.1653, 0.3379, 0.9995], ["Si", 0.3351, 0.6673, 0.999], ["Si", 0.3334, 0.1664, 0.007], ["Si", 0.4994, 0.5011, 0.0001], ["Si", 0.6665, 0.8316, 0.9993], ["Si", 0.5065, 0.0028, 1.0], ["Si", 0.6686, 0.3309, 0.9997], ["Si", 0.8334, 0.665, 0.9988], ["Si", 0.8339, 0.1673, 0.001], ["C", 0.1677, 0.6669, 0.0134], ["C", 0.3336, 0.9985, 0.0128], ["C", 0.1645, 0.166, 0.012], ["C", 0.3325, 0.4997, 0.0142], ["C", 0.5013, 0.8337, 0.0136], ["C", 0.5011, 0.3335, 0.0136], ["C", 0.6679, 0.6667, 0.0137], ["C", 0.8315, 0.9987, 0.014], ["C", 0.6684, 0.1675, 0.0152], ["C", 0.8337, 0.4989, 0.0135], ["C", 0.9997, 0.8331, 0.0137], ["C", 0.9997, 0.3342, 0.0145], ["Si", 0.1665, 0.6663, 0.0553], ["Si", 0.3332, 0.9988, 0.0561], ["Si", 0.1656, 0.1666, 0.0559], ["Si", 0.333, 0.5006, 0.0556], ["Si", 0.5007, 0.8333, 0.0554], ["Si", 0.5009, 0.3341, 0.0563], ["Si", 0.6672, 0.6673, 0.0554], ["Si", 0.8322, 0.9989, 0.0557], ["Si", 0.6676, 0.1669, 0.0562], ["Si", 0.8338, 0.4999, 0.0554], ["Si", 0.9992, 0.8327, 0.0553], ["Si", 1.0, 0.3343, 0.0559], ["C", 0.1667, 0.5, 0.0696], ["C", 0.3333, 0.8333, 0.0696], ["C", 0.1667, 1.0, 0.0696], ["C", 0.3333, 0.3333, 0.0696], ["C", 0.5, 0.6667, 0.0696], ["C", 0.5, 0.1667, 0.0696], ["C", 0.6667, 0.5, 0.0696], ["C", 0.8333, 0.8333, 0.0696], ["C", 0.6667, 1.0, 0.0696], ["C", 0.8333, 0.3333, 0.0696], ["C", 0.0, 0.6667, 0.0696], ["C", 0.0, 0.1667, 0.0696], ["Si", 0.1667, 0.5, 0.1116], ["Si", 0.3333, 0.8333, 0.1116], ["Si", 0.1667, 1.0, 0.1116], ["Si", 0.3333, 0.3333, 0.1116], ["Si", 0.5, 0.6667, 0.1116], ["Si", 0.5, 0.1667, 0.1116], ["Si", 0.6667, 0.5, 0.1116], ["Si", 0.8333, 0.8333, 0.1116], ["Si", 0.6667, 1.0, 0.1116], ["Si", 0.8333, 0.3333, 0.1116], ["Si", 0.0, 0.6667, 0.1116], ["Si", 0.0, 0.1667, 0.1116], ["C", 0.1667, 0.6667, 0.1256], ["C", 0.3333, 0.0, 0.1256], ["C", 0.1667, 0.1667, 0.1256], ["C", 0.3333, 0.5, 0.1256], ["C", 0.5, 0.8333, 0.1256], ["C", 0.5, 0.3333, 0.1256], ["C", 0.6667, 0.6667, 0.1256], ["C", 0.8333, 0.0, 0.1256], ["C", 0.6667, 0.1667, 0.1256], ["C", 0.8333, 0.5, 0.1256], ["C", 0.0, 0.8333, 0.1256], ["C", 0.0, 0.3333, 0.1256], ["Si", 0.1667, 0.6667, 0.1674], ["Si", 0.3333, 0.0, 0.1674], ["Si", 0.1667, 0.1667, 0.1674], ["Si", 0.3333, 0.5, 0.1674], ["Si", 0.5, 0.8333, 0.1674], ["Si", 0.5, 0.3333, 0.1674], ["Si", 0.6667, 0.6667, 0.1674], ["Si", 0.8333, 0.0, 0.1674], ["Si", 0.6667, 0.1667, 0.1674], ["Si", 0.8333, 0.5, 0.1674], ["Si", 0.0, 0.8333, 0.1674], ["Si", 0.0, 0.3333, 0.1674], ["C", 1.0, 0.5, 0.1812], ["C", 0.1667, 0.8333, 0.1812], ["C", 0.0, 0.0, 0.1812], ["C", 0.1667, 0.3333, 0.1812], ["C", 0.3333, 0.6667, 0.1812], ["C", 0.3333, 0.1667, 0.1812], ["C", 0.5, 0.5, 0.1812], ["C", 0.6667, 0.8333, 0.1812], ["C", 0.5, 1.0, 0.1812], ["C", 0.6667, 0.3333, 0.1812], ["C", 0.8333, 0.6667, 0.1812], ["C", 0.8333, 0.1667, 0.1812], ["Si", 1.0, 0.5, 0.2232], ["Si", 0.1667, 0.8333, 0.2232], ["Si", 0.0, 0.0, 0.2232], ["Si", 0.1667, 0.3333, 0.2232], ["Si", 0.3333, 0.6667, 0.2232], ["Si", 0.3333, 0.1667, 0.2232], ["Si", 0.5, 0.5, 0.2232], ["Si", 0.6667, 0.8333, 0.2232], ["Si", 0.5, 1.0, 0.2232], ["Si", 0.6667, 0.3333, 0.2232], ["Si", 0.8333, 0.6667, 0.2232], ["Si", 0.8333, 0.1667, 0.2232], ["C", 0.1667, 0.6667, 0.2372], ["C", 0.3333, 0.0, 0.2372], ["C", 0.1667, 0.1667, 0.2372], ["C", 0.3333, 0.5, 0.2372], ["C", 0.5, 0.8333, 0.2372], ["C", 0.5, 0.3333, 0.2372], ["C", 0.6667, 0.6667, 0.2372], ["C", 0.8333, 0.0, 0.2372], ["C", 0.6667, 0.1667, 0.2372], ["C", 0.8333, 0.5, 0.2372], ["C", 0.0, 0.8333, 0.2372], ["C", 0.0, 0.3333, 0.2372], ["H", 0.1667, 0.6667, 0.2609], ["H", 0.3333, 0.0, 0.2609], ["H", 0.1667, 0.1667, 0.2609], ["H", 0.3333, 0.5, 0.2609], ["H", 0.5, 0.8333, 0.2609], ["H", 0.5, 0.3333, 0.2609], ["H", 0.6667, 0.6667, 0.2609], ["H", 0.8333, 0.0, 0.2609], ["H", 0.6667, 0.1667, 0.2609], ["H", 0.8333, 0.5, 0.2609], ["H", 0.0, 0.8333, 0.2609], ["H", 0.0, 0.3333, 0.2609], ["O", 0.4688, 0.0742, 0.7658], ["O", 0.84, 0.1632, 0.641], ["Ta", 0.3438, 0.1583, 0.7898], ["Ta", 0.9355, 0.5333, 0.8063], ["O", 0.1755, 0.1772, 0.6936], ["Ta", 0.825, 0.8773, 0.8566], ["O", 0.4997, 0.5031, 0.9649], ["O", 0.6205, 0.8042, 0.8536], ["O", 0.9351, 0.9479, 0.6961], ["O", 0.062, 0.6701, 0.8333], ["O", 0.4901, 0.6938, 0.6953], ["Ta", 0.3069, 0.3385, 0.6698], ["O", 0.1843, 0.9426, 0.7075], ["O", 0.6798, 0.3813, 0.6438], ["O", 0.0625, 0.2073, 0.7516], ["O", 0.0086, 0.674, 0.9051], ["O", 0.5058, 0.9938, 0.6428], ["O", 0.2681, 0.1251, 0.7502], ["O", 0.6758, 0.8595, 0.6432], ["Ta", 0.0423, 0.7646, 0.8686], ["O", 0.9914, 0.4019, 0.7907], ["O", 0.3888, 0.5414, 0.745], ["O", 0.2282, 0.2618, 0.8779], ["O", 0.5453, 0.6374, 0.8057], ["O", 0.8353, 0.17, 0.9647], ["Ga", 0.6884, 0.2896, 0.7207], ["O", 0.9868, 0.4945, 0.6458], ["Ta", 0.7076, 0.8307, 0.7802], ["Ta", 0.5583, 0.4696, 0.8163], ["Ta", 0.0872, 0.0695, 0.7288], ["O", 0.8238, 0.8752, 0.9011], ["O", 0.5232, 0.0221, 0.9648], ["O", 0.1517, 0.3386, 0.6428], ["Ta", 0.4399, 0.9563, 0.8812], ["O", 0.0064, 0.5033, 0.9624], ["O", 0.6833, 0.6917, 0.7516], ["O", 0.4302, 0.8064, 0.8987], ["Ta", 0.3701, 0.9802, 0.7253], ["Ta", 0.4482, 0.7242, 0.83], ["O", 0.5184, 0.1415, 0.7073], ["O", 0.9895, 0.8818, 0.7473], ["O", 0.1391, 0.6254, 0.7262], ["Ta", 0.681, 0.207, 0.8311], ["O", 0.9222, 0.0805, 0.8495], ["Ta", 0.8336, 0.9855, 0.9331], ["Ga", 0.1171, 0.1369, 0.8495], ["O", 0.7642, 0.1438, 0.8034], ["O", 0.8519, 0.6837, 0.6424], ["Ta", 0.0183, 0.3453, 0.9329], ["O", 0.1595, 0.8561, 0.6445], ["Ta", 0.3715, 0.8773, 0.7872], ["O", 0.5612, 0.8721, 0.7935], ["O", 0.5298, 0.2478, 0.8191], ["O", 0.0487, 0.9455, 0.8605], ["Ta", 0.3264, 0.6366, 0.7203], ["Ta", 0.3241, 0.4616, 0.8822], ["Ta", 0.8015, 0.5318, 0.672], ["O", 0.4226, 0.3836, 0.7034], ["Ta", 0.0421, 0.7343, 0.7358], ["O", 0.4961, 0.1161, 0.9097], ["Ga", 0.0012, 0.6716, 0.945], ["O", 0.3478, 0.6686, 0.9634], ["O", 0.9473, 0.2154, 0.6919], ["O", 0.3011, 0.5712, 0.8518], ["O", 0.9841, 0.9943, 0.6433], ["O", 0.6656, 0.8242, 0.9619], ["O", 0.8419, 0.7035, 0.8598], ["O", 0.4484, 0.3745, 0.7826], ["O", 0.2933, 0.6837, 0.7989], ["O", 0.3227, 0.1987, 0.6443], ["O", 0.2195, 0.4724, 0.691], ["Ga", 0.0361, 0.3918, 0.6728], ["O", 0.6601, 0.3133, 0.9641], ["O", 0.808, 0.0044, 0.7604], ["O", 0.9661, 0.7012, 0.6944], ["O", 0.8363, 0.403, 0.6948], ["O", 0.2125, 0.1785, 0.8137], ["O", 0.8254, 0.8511, 0.8116], ["O", 0.1576, 0.8242, 0.9631], ["O", 0.4342, 0.8952, 0.8364], ["O", 0.6811, 0.564, 0.6961], ["O", 0.7535, 0.5324, 0.809], ["O", 0.2439, 0.8969, 0.8759], ["O", 0.4178, 0.8314, 0.7446], ["O", 0.4757, 0.4569, 0.8527], ["Ta", 0.5014, 0.8434, 0.6681], ["Ta", 0.5583, 0.5107, 0.7314], ["O", 0.8369, 0.3186, 0.919], ["O", 0.8017, 0.2499, 0.744], ["O", 0.9417, 0.6109, 0.7676], ["O", 0.1633, 0.4544, 0.9054], ["O", 0.9828, 0.1653, 0.9183], ["Ta", 0.9021, 0.2139, 0.7702], ["Ga", 0.0462, 0.8816, 0.6714], ["Ga", 0.4898, 0.649, 0.9451], ["O", 0.4634, 0.485, 0.6442], ["O", 0.3605, 0.8463, 0.694], ["O", 0.6878, 0.022, 0.9201], ["O", 0.286, 0.9763, 0.808], ["O", 0.6351, 0.3985, 0.7435], ["Ta", 0.6506, 0.1686, 0.9358], ["O", 0.2136, 0.8511, 0.7589], ["O", 0.8364, 0.3862, 0.8384], ["O", 0.6408, 0.105, 0.8649], ["Ta", 0.849, 0.0406, 0.6722], ["O", 0.6735, 0.9778, 0.6914], ["O", 0.4687, 0.5662, 0.9091], ["O", 0.8431, 0.6617, 0.9631], ["O", 0.9692, 0.9876, 0.9634], ["O", 0.3625, 0.6918, 0.6423], ["O", 0.1453, 0.3407, 0.964]]}, "structure_after_r2scan": {"lattice_angstrom": [[9.228, 5.328, 0.0], [-9.228, 5.328, 0.0], [0.0, 0.0, 45.122]], "sites_fractional": [["Si", 0.0011, 0.5002, 0.6085], ["Si", 0.1676, 0.8393, 0.6091], ["Si", 0.9989, 0.0007, 0.6061], ["Si", 0.1652, 0.3336, 0.6055], ["Si", 0.339, 0.6706, 0.6068], ["Si", 0.3344, 0.1703, 0.6076], ["Si", 0.4958, 0.498, 0.608], ["Si", 0.6706, 0.8372, 0.6063], ["Si", 0.5023, 0.0009, 0.6075], ["Si", 0.6695, 0.3412, 0.6077], ["Si", 0.8403, 0.6725, 0.6066], ["Si", 0.8339, 0.1661, 0.6056], ["C", 0.1681, 0.6695, 0.5956], ["C", 0.3356, 0.003, 0.5946], ["C", 0.1669, 0.1675, 0.5931], ["C", 0.3327, 0.5013, 0.5929], ["C", 0.5036, 0.8362, 0.5923], ["C", 0.5013, 0.3353, 0.5935], ["C", 0.6673, 0.6664, 0.595], ["C", 0.8344, 0.0009, 0.5918], ["C", 0.6676, 0.1711, 0.5944], ["C", 0.8379, 0.504, 0.5935], ["C", 0.003, 0.8372, 0.5926], ["C", 1.0, 0.3356, 0.5931], ["Si", 0.1665, 0.6671, 0.5524], ["Si", 0.3336, 0.0005, 0.5522], ["Si", 0.1666, 0.1664, 0.5514], ["Si", 0.3333, 0.5002, 0.5514], ["Si", 0.5007, 0.8339, 0.5512], ["Si", 0.5001, 0.3334, 0.5518], ["Si", 0.6664, 0.6661, 0.552], ["Si", 0.8333, 0.9998, 0.5508], ["Si", 0.6663, 0.1674, 0.5519], ["Si", 0.8345, 0.5007, 0.5517], ["Si", 0.0008, 0.834, 0.5513], ["Si", 0.0, 0.3342, 0.5513], ["C", 0.1667, 0.5, 0.5377], ["C", 0.3333, 0.8333, 0.5377], ["C", 0.1667, 1.0, 0.5377], ["C", 0.3333, 0.3333, 0.5377], ["C", 0.5, 0.6667, 0.5377], ["C", 0.5, 0.1667, 0.5377], ["C", 0.6667, 0.5, 0.5377], ["C", 0.8333, 0.8333, 0.5377], ["C", 0.6667, 1.0, 0.5377], ["C", 0.8333, 0.3333, 0.5377], ["C", 0.0, 0.6667, 0.5377], ["C", 0.0, 0.1667, 0.5377], ["Si", 0.1667, 0.5, 0.4957], ["Si", 0.3333, 0.8333, 0.4957], ["Si", 0.1667, 1.0, 0.4957], ["Si", 0.3333, 0.3333, 0.4957], ["Si", 0.5, 0.6667, 0.4957], ["Si", 0.5, 0.1667, 0.4957], ["Si", 0.6667, 0.5, 0.4957], ["Si", 0.8333, 0.8333, 0.4957], ["Si", 0.6667, 1.0, 0.4957], ["Si", 0.8333, 0.3333, 0.4957], ["Si", 0.0, 0.6667, 0.4957], ["Si", 0.0, 0.1667, 0.4957], ["C", 0.1667, 0.6667, 0.4818], ["C", 0.3333, 0.0, 0.4818], ["C", 0.1667, 0.1667, 0.4818], ["C", 0.3333, 0.5, 0.4818], ["C", 0.5, 0.8333, 0.4818], ["C", 0.5, 0.3333, 0.4818], ["C", 0.6667, 0.6667, 0.4818], ["C", 0.8333, 0.0, 0.4818], ["C", 0.6667, 0.1667, 0.4818], ["C", 0.8333, 0.5, 0.4818], ["C", 0.0, 0.8333, 0.4818], ["C", 0.0, 0.3333, 0.4818], ["Si", 0.1667, 0.6667, 0.4399], ["Si", 0.3333, 0.0, 0.4399], ["Si", 0.1667, 0.1667, 0.4399], ["Si", 0.3333, 0.5, 0.4399], ["Si", 0.5, 0.8333, 0.4399], ["Si", 0.5, 0.3333, 0.4399], ["Si", 0.6667, 0.6667, 0.4399], ["Si", 0.8333, 0.0, 0.4399], ["Si", 0.6667, 0.1667, 0.4399], ["Si", 0.8333, 0.5, 0.4399], ["Si", 0.0, 0.8333, 0.4399], ["Si", 0.0, 0.3333, 0.4399], ["C", 1.0, 0.5, 0.4261], ["C", 0.1667, 0.8333, 0.4261], ["C", 0.0, 0.0, 0.4261], ["C", 0.1667, 0.3333, 0.4261], ["C", 0.3333, 0.6667, 0.4261], ["C", 0.3333, 0.1667, 0.4261], ["C", 0.5, 0.5, 0.4261], ["C", 0.6667, 0.8333, 0.4261], ["C", 0.5, 1.0, 0.4261], ["C", 0.6667, 0.3333, 0.4261], ["C", 0.8333, 0.6667, 0.4261], ["C", 0.8333, 0.1667, 0.4261], ["Si", 1.0, 0.5, 0.3841], ["Si", 0.1667, 0.8333, 0.3841], ["Si", 0.0, 0.0, 0.3841], ["Si", 0.1667, 0.3333, 0.3841], ["Si", 0.3333, 0.6667, 0.3841], ["Si", 0.3333, 0.1667, 0.3841], ["Si", 0.5, 0.5, 0.3841], ["Si", 0.6667, 0.8333, 0.3841], ["Si", 0.5, 1.0, 0.3841], ["Si", 0.6667, 0.3333, 0.3841], ["Si", 0.8333, 0.6667, 0.3841], ["Si", 0.8333, 0.1667, 0.3841], ["C", 0.1667, 0.6667, 0.3702], ["C", 0.3333, 0.0, 0.3702], ["C", 0.1667, 0.1667, 0.3702], ["C", 0.3333, 0.5, 0.3702], ["C", 0.5, 0.8333, 0.3702], ["C", 0.5, 0.3333, 0.3702], ["C", 0.6667, 0.6667, 0.3702], ["C", 0.8333, 0.0, 0.3702], ["C", 0.6667, 0.1667, 0.3702], ["C", 0.8333, 0.5, 0.3702], ["C", 0.0, 0.8333, 0.3702], ["C", 0.0, 0.3333, 0.3702], ["H", 0.1667, 0.6667, 0.3464], ["H", 0.3333, 0.0, 0.3464], ["H", 0.1667, 0.1667, 0.3464], ["H", 0.3333, 0.5, 0.3464], ["H", 0.5, 0.8333, 0.3464], ["H", 0.5, 0.3333, 0.3464], ["H", 0.6667, 0.6667, 0.3464], ["H", 0.8333, 0.0, 0.3464], ["H", 0.6667, 0.1667, 0.3464], ["H", 0.8333, 0.5, 0.3464], ["H", 0.0, 0.8333, 0.3464], ["H", 0.0, 0.3333, 0.3464], ["Si", 0.9984, 0.495, 0.0004], ["Si", 0.162, 0.8279, 0.9991], ["Si", 0.9914, 0.9916, 0.9992], ["Si", 0.1627, 0.3335, 0.9997], ["Si", 0.3311, 0.6627, 0.9991], ["Si", 0.3318, 0.1647, 0.0066], ["Si", 0.498, 0.5027, 0.9993], ["Si", 0.6644, 0.8294, 0.9996], ["Si", 0.5028, 0.9983, 0.0003], ["Si", 0.6649, 0.3282, 0.9997], ["Si", 0.8317, 0.6624, 0.9989], ["Si", 0.8303, 0.1632, 0.0012], ["C", 0.165, 0.6637, 0.0137], ["C", 0.3318, 0.9966, 0.0129], ["C", 0.1625, 0.163, 0.0123], ["C", 0.33, 0.4963, 0.0142], ["C", 0.4982, 0.83, 0.0136], ["C", 0.4991, 0.3334, 0.0131], ["C", 0.667, 0.6651, 0.0137], ["C", 0.83, 0.9969, 0.0142], ["C", 0.6655, 0.1648, 0.0151], ["C", 0.8309, 0.4957, 0.0135], ["C", 0.998, 0.8308, 0.0138], ["C", 0.997, 0.3298, 0.0146], ["Si", 0.1661, 0.6657, 0.0554], ["Si", 0.3328, 0.9987, 0.0561], ["Si", 0.1654, 0.166, 0.056], ["Si", 0.3325, 0.4998, 0.0555], ["Si", 0.5002, 0.8326, 0.0554], ["Si", 0.5005, 0.3341, 0.0561], ["Si", 0.667, 0.667, 0.0553], ["Si", 0.832, 0.9985, 0.0557], ["Si", 0.6673, 0.1665, 0.0561], ["Si", 0.8331, 0.4991, 0.0554], ["Si", 0.9988, 0.8323, 0.0553], ["Si", 0.9995, 0.3335, 0.056], ["C", 0.1667, 0.5, 0.0696], ["C", 0.3333, 0.8333, 0.0696], ["C", 0.1667, 1.0, 0.0696], ["C", 0.3333, 0.3333, 0.0696], ["C", 0.5, 0.6667, 0.0696], ["C", 0.5, 0.1667, 0.0696], ["C", 0.6667, 0.5, 0.0696], ["C", 0.8333, 0.8333, 0.0696], ["C", 0.6667, 1.0, 0.0696], ["C", 0.8333, 0.3333, 0.0696], ["C", 0.0, 0.6667, 0.0696], ["C", 0.0, 0.1667, 0.0696], ["Si", 0.1667, 0.5, 0.1116], ["Si", 0.3333, 0.8333, 0.1116], ["Si", 0.1667, 1.0, 0.1116], ["Si", 0.3333, 0.3333, 0.1116], ["Si", 0.5, 0.6667, 0.1116], ["Si", 0.5, 0.1667, 0.1116], ["Si", 0.6667, 0.5, 0.1116], ["Si", 0.8333, 0.8333, 0.1116], ["Si", 0.6667, 1.0, 0.1116], ["Si", 0.8333, 0.3333, 0.1116], ["Si", 0.0, 0.6667, 0.1116], ["Si", 0.0, 0.1667, 0.1116], ["C", 0.1667, 0.6667, 0.1256], ["C", 0.3333, 0.0, 0.1256], ["C", 0.1667, 0.1667, 0.1256], ["C", 0.3333, 0.5, 0.1256], ["C", 0.5, 0.8333, 0.1256], ["C", 0.5, 0.3333, 0.1256], ["C", 0.6667, 0.6667, 0.1256], ["C", 0.8333, 0.0, 0.1256], ["C", 0.6667, 0.1667, 0.1256], ["C", 0.8333, 0.5, 0.1256], ["C", 0.0, 0.8333, 0.1256], ["C", 0.0, 0.3333, 0.1256], ["Si", 0.1667, 0.6667, 0.1674], ["Si", 0.3333, 0.0, 0.1674], ["Si", 0.1667, 0.1667, 0.1674], ["Si", 0.3333, 0.5, 0.1674], ["Si", 0.5, 0.8333, 0.1674], ["Si", 0.5, 0.3333, 0.1674], ["Si", 0.6667, 0.6667, 0.1674], ["Si", 0.8333, 0.0, 0.1674], ["Si", 0.6667, 0.1667, 0.1674], ["Si", 0.8333, 0.5, 0.1674], ["Si", 0.0, 0.8333, 0.1674], ["Si", 0.0, 0.3333, 0.1674], ["C", 1.0, 0.5, 0.1812], ["C", 0.1667, 0.8333, 0.1812], ["C", 0.0, 0.0, 0.1812], ["C", 0.1667, 0.3333, 0.1812], ["C", 0.3333, 0.6667, 0.1812], ["C", 0.3333, 0.1667, 0.1812], ["C", 0.5, 0.5, 0.1812], ["C", 0.6667, 0.8333, 0.1812], ["C", 0.5, 1.0, 0.1812], ["C", 0.6667, 0.3333, 0.1812], ["C", 0.8333, 0.6667, 0.1812], ["C", 0.8333, 0.1667, 0.1812], ["Si", 1.0, 0.5, 0.2232], ["Si", 0.1667, 0.8333, 0.2232], ["Si", 0.0, 0.0, 0.2232], ["Si", 0.1667, 0.3333, 0.2232], ["Si", 0.3333, 0.6667, 0.2232], ["Si", 0.3333, 0.1667, 0.2232], ["Si", 0.5, 0.5, 0.2232], ["Si", 0.6667, 0.8333, 0.2232], ["Si", 0.5, 1.0, 0.2232], ["Si", 0.6667, 0.3333, 0.2232], ["Si", 0.8333, 0.6667, 0.2232], ["Si", 0.8333, 0.1667, 0.2232], ["C", 0.1667, 0.6667, 0.2372], ["C", 0.3333, 0.0, 0.2372], ["C", 0.1667, 0.1667, 0.2372], ["C", 0.3333, 0.5, 0.2372], ["C", 0.5, 0.8333, 0.2372], ["C", 0.5, 0.3333, 0.2372], ["C", 0.6667, 0.6667, 0.2372], ["C", 0.8333, 0.0, 0.2372], ["C", 0.6667, 0.1667, 0.2372], ["C", 0.8333, 0.5, 0.2372], ["C", 0.0, 0.8333, 0.2372], ["C", 0.0, 0.3333, 0.2372], ["H", 0.1667, 0.6667, 0.2609], ["H", 0.3333, 0.0, 0.2609], ["H", 0.1667, 0.1667, 0.2609], ["H", 0.3333, 0.5, 0.2609], ["H", 0.5, 0.8333, 0.2609], ["H", 0.5, 0.3333, 0.2609], ["H", 0.6667, 0.6667, 0.2609], ["H", 0.8333, 0.0, 0.2609], ["H", 0.6667, 0.1667, 0.2609], ["H", 0.8333, 0.5, 0.2609], ["H", 0.0, 0.8333, 0.2609], ["H", 0.0, 0.3333, 0.2609], ["O", 0.4792, 0.0561, 0.7658], ["O", 0.8426, 0.1561, 0.6412], ["Ta", 0.3503, 0.1142, 0.7919], ["Ta", 0.9463, 0.5113, 0.8098], ["O", 0.1897, 0.1654, 0.6948], ["Ta", 0.8285, 0.8156, 0.8601], ["O", 0.5017, 0.515, 0.9642], ["O", 0.6294, 0.7294, 0.8541], ["O", 0.9429, 0.9368, 0.6958], ["O", 0.084, 0.6525, 0.8345], ["O", 0.5048, 0.6815, 0.6953], ["Ta", 0.317, 0.3264, 0.6693], ["O", 0.1919, 0.9204, 0.7106], ["O", 0.6855, 0.3761, 0.6435], ["O", 0.0516, 0.1834, 0.7484], ["O", 0.0194, 0.6386, 0.9082], ["O", 0.5081, 0.984, 0.6435], ["O", 0.2684, 0.0998, 0.753], ["O", 0.6806, 0.8535, 0.643], ["Ta", 0.0763, 0.7373, 0.8729], ["O", 0.0015, 0.3816, 0.7924], ["O", 0.3992, 0.5283, 0.7437], ["O", 0.2184, 0.2207, 0.8771], ["O", 0.5547, 0.604, 0.801], ["O", 0.8269, 0.1619, 0.9644], ["Ga", 0.6792, 0.28, 0.7249], ["O", 0.9897, 0.4854, 0.6464], ["Ta", 0.7279, 0.8032, 0.7854], ["Ta", 0.5572, 0.4359, 0.8165], ["Ta", 0.0985, 0.0534, 0.729], ["O", 0.8151, 0.8439, 0.9035], ["O", 0.5174, 0.0132, 0.9649], ["O", 0.1579, 0.3287, 0.6423], ["Ta", 0.4769, 0.9102, 0.8893], ["O", 0.9992, 0.4898, 0.9634], ["O", 0.6988, 0.7062, 0.7489], ["O", 0.4623, 0.7568, 0.9101], ["Ta", 0.3763, 0.9634, 0.727], ["Ta", 0.4442, 0.6586, 0.8326], ["O", 0.5149, 0.1313, 0.7093], ["O", 0.9929, 0.8632, 0.7479], ["O", 0.1508, 0.6122, 0.7276], ["Ta", 0.6862, 0.1972, 0.8356], ["O", 0.9182, 0.0154, 0.8489], ["Ta", 0.8234, 0.9638, 0.9338], ["Ga", 0.1118, 0.0812, 0.851], ["O", 0.7461, 0.1489, 0.8019], ["O", 0.8669, 0.6834, 0.643], ["Ta", 0.0048, 0.3265, 0.934], ["O", 0.1634, 0.8538, 0.6448], ["Ta", 0.4034, 0.8469, 0.7871], ["O", 0.5797, 0.8488, 0.7998], ["O", 0.5276, 0.2303, 0.8264], ["O", 0.0684, 0.9087, 0.8695], ["Ta", 0.3334, 0.6228, 0.7193], ["Ta", 0.2932, 0.4163, 0.8827], ["Ta", 0.8138, 0.5185, 0.672], ["O", 0.4402, 0.3785, 0.7012], ["Ta", 0.0538, 0.7224, 0.7383], ["O", 0.5013, 0.0963, 0.908], ["Ga", 0.0006, 0.6599, 0.9471], ["O", 0.3337, 0.6563, 0.9636], ["O", 0.9588, 0.2125, 0.6908], ["O", 0.2718, 0.5313, 0.8528], ["O", 0.9837, 0.9897, 0.6427], ["O", 0.6673, 0.8286, 0.9627], ["O", 0.8649, 0.6596, 0.8637], ["O", 0.4345, 0.3227, 0.7867], ["O", 0.3126, 0.655, 0.7999], ["O", 0.3291, 0.1885, 0.6437], ["O", 0.2313, 0.4621, 0.6901], ["Ga", 0.0533, 0.3827, 0.6701], ["O", 0.652, 0.3066, 0.9639], ["O", 0.8385, 0.9984, 0.7764], ["O", 0.9768, 0.6857, 0.6955], ["O", 0.8219, 0.3877, 0.6978], ["O", 0.2009, 0.096, 0.8154], ["O", 0.8381, 0.7852, 0.814], ["O", 0.1557, 0.8193, 0.9634], ["O", 0.4459, 0.8152, 0.8504], ["O", 0.6969, 0.5725, 0.6919], ["O", 0.7526, 0.485, 0.8098], ["O", 0.2764, 0.8484, 0.8847], ["O", 0.4361, 0.8153, 0.7451], ["O", 0.4518, 0.4478, 0.8484], ["Ta", 0.5103, 0.8361, 0.668], ["Ta", 0.577, 0.5321, 0.7263], ["O", 0.8275, 0.3054, 0.9187], ["O", 0.7915, 0.2198, 0.7439], ["O", 0.9606, 0.5997, 0.7711], ["O", 0.1432, 0.4274, 0.9051], ["O", 0.9678, 0.147, 0.9183], ["Ta", 0.9023, 0.1996, 0.7711], ["Ga", 0.0269, 0.8518, 0.6693], ["Ga", 0.4633, 0.6339, 0.9406], ["O", 0.4652, 0.4771, 0.6437], ["O", 0.3687, 0.8272, 0.6955], ["O", 0.6779, 0.0068, 0.9188], ["O", 0.3568, 0.9554, 0.8137], ["O", 0.6396, 0.4133, 0.7427], ["Ta", 0.6455, 0.1612, 0.9365], ["O", 0.2277, 0.8374, 0.762], ["O", 0.8582, 0.3671, 0.8432], ["O", 0.6439, 0.0619, 0.864], ["Ta", 0.8573, 0.0359, 0.6721], ["O", 0.6809, 0.9711, 0.6916], ["O", 0.4338, 0.4969, 0.9101], ["O", 0.8425, 0.657, 0.9632], ["O", 0.9671, 0.9829, 0.9634], ["O", 0.3675, 0.685, 0.6425], ["O", 0.1385, 0.3282, 0.9641]]}, "definitions": "The barrier for holes is the channel's valence edge less the insulator's, and that for electrons is the insulator's conduction edge less the channel's. By our own rule, the glass's valence edge passes over one filled level for every 20 anions, which in oxides usually puts it 0.2 to 0.7 eV under the highest, and with nitrogen can put it further. Its conduction edge passes over up to as many empty levels that are spread over fewer than ten atoms.", "run_times": ["r²SCAN and HSE06 on the channel's crystal (8 atoms): 8 s on 16 vCPUs (Intel Xeon).", "melt, quench and vibrations of the glass with PET-MAD, 6 runs (99 atoms): 1,839 to 2,091 s each on 4 vCPUs (AMD EPYC).", "r²SCAN relaxation of the glass in the DFT code, 6 runs (99 atoms): 209 to 669 s each on 16 vCPUs (AMD EPYC, Intel Xeon).", "levels of the glass in the DFT code, once with HSE06 and twice with dielectric-dependent PBE0, 6 runs (99 atoms): 285 to 848 s each on 16 vCPUs (AMD EPYC).", "melt and quench of the insulator on the channel with PET-MAD, 10 runs (279 atoms): 1,300 to 1,886 s each on 16 vCPUs (AMD EPYC).", "r²SCAN relaxation of the stack in the DFT code, 10 runs (375 atoms): 225 to 409 s each on 16 vCPUs (AMD EPYC)."]}